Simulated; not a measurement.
{"formula": "Tm2CdGe2", "space_group": "P4/mbm", "property": "Seebeck coefficient against doping and temperature", "of": {"carriers": "holes"}, "method": {"name": "Boltzmann equation at a constant relaxation time, on HSE06's bands without spin–orbit coupling, as our own script fitted them to its levels and r²SCAN's", "program": "Our DFT code and BoltzTraP2 26.3.1", "known_error": "In our tests on five undoped semimetals at 300 K, it had the wrong sign in two, and missed the measured coefficients by 8 to 79 μV/K, while it gave another, Fe₂VAl, a false gap of about 1 eV. In later tests with our DFT code on ScAs and WSi₂, whose bands overlap by over 1 eV, it had the right signs, and missed their small coefficients by up to 7 μV/K. Our only test on a doped crystal whose bands overlap by over 0.1 eV in r²SCAN was Cu₃SbSe₄, which is really a semiconductor, and there it missed measured coefficients by up to 370 μV/K. Those tests were with spin–orbit coupling."}, "notes": ["Each mass is that of one parabolic band with as many holes and the same conductivity or Seebeck coefficient. Those are of the holes alone, and count the undoped crystal's own among them.", "The values without an axis are for grains of all orientations side by side.", "While one sign of carrier conducts, the coefficient depends on how the relaxation time changes with energy, and not on its length. The second set of values has scattering in proportion to the density of states, which in doped crystals missed measurements by more, nearly always falling short, and sometimes had the wrong sign. Among undoped semimetals it had the measured sign in CoSi, NbP, NbAs, TaAs and ScAs, but on r²SCAN's bands not in Fe₂VAl.", "Doping only moves the Fermi level in the static crystal's bands, which is crude at 10²¹ per cm³. Phonon drag and polarons are left out, and whether the crystal can be so doped or so heated isn't calculated.", "The remaining notes are on the crystal's structure and ground state.", "Tm is calculated as trivalent, with its 4f electrons held in the core, so their moment and levels are left out. Its PAW file is pslibrary's, regenerated with an added f projector that was set by agreement with VASP."], "caution": "Some of these results are doubtful; see the notes after them.", "values": {"net_doping_per_cm3": [1e+18, 1e+19, 1e+20, 1e+21], "seebeck_coefficient_microvolt_per_K": {"300 K": [0, 0, 0, 1], "600 K": [2, 2, 2, 3], "900 K": [6, 6, 6, 7]}, "seebeck_coefficient_with_scattering_by_density_of_states_microvolt_per_K": {"300 K": [-3, -3, -4, -3], "600 K": [-2, -2, -2, 1], "900 K": [1, 1, 1, 5]}, "seebeck_coefficient_by_axis_microvolt_per_K": {"a": {"300 K": [6, 6, 6, 8], "600 K": [14, 14, 14, 16], "900 K": [22, 22, 22, 24]}, "c": {"300 K": [-8, -8, -9, -11], "600 K": [-14, -14, -14, -18], "900 K": [-17, -17, -18, -22]}}, "conductivity_over_relaxation_time_1e18_per_ohm_m_s": {"300 K": [220, 220, 220, 220], "600 K": [220, 220, 220, 220], "900 K": [220, 220, 220, 230]}, "conductivity_over_relaxation_time_by_axis_1e18_per_ohm_m_s": {"a": {"300 K": [190, 190, 190, 210], "600 K": [190, 190, 190, 210], "900 K": [190, 190, 200, 210]}, "c": {"300 K": [280, 280, 280, 250], "600 K": [280, 280, 280, 250], "900 K": [280, 280, 270, 250]}}, "undoped_seebeck_coefficient_microvolt_per_K": {"300 K": 0, "600 K": 2, "900 K": 6}, "undoped_seebeck_coefficient_with_scattering_by_density_of_states_microvolt_per_K": {"300 K": -3, "600 K": -2, "900 K": 1}, "undoped_seebeck_coefficient_by_axis_microvolt_per_K": {"a": {"300 K": 6, "600 K": 14, "900 K": 22}, "c": {"300 K": -8, "600 K": -14, "900 K": -17}}, "undoped_conductivity_over_relaxation_time_1e18_per_ohm_m_s": {"300 K": 220, "600 K": 220, "900 K": 220}, "undoped_conductivity_over_relaxation_time_by_axis_1e18_per_ohm_m_s": {"a": {"300 K": 190, "600 K": 190, "900 K": 190}, "c": {"300 K": 280, "600 K": 280, "900 K": 280}}, "undoped_carriers_of_each_sign_per_cm3": {"300 K": 1.3e+21, "600 K": 1.4e+21, "900 K": 1.4e+21}, "fermi_level_below_the_valence_band_top_eV": {"300 K": [1.1, 1.1, 1.11, 1.19], "600 K": [1.1, 1.1, 1.11, 1.19], "900 K": [1.1, 1.1, 1.11, 1.19]}, "conductivity_mass_in_electron_masses": {"300 K": [0.28, 0.28, 0.29, 0.33], "600 K": [0.29, 0.29, 0.29, 0.33], "900 K": [0.3, 0.3, 0.3, 0.34]}, "seebeck_mass_in_electron_masses": {"300 K": [0.51, 0.51, 0.51, 0.69], "600 K": [0.58, 0.58, 0.59, 0.71], "900 K": [0.63, 0.63, 0.64, 0.72]}, "highest_power_factor_over_relaxation_time_1e10_W_per_m_K2_s": {"300 K": 0.017, "600 K": 0.21, "900 K": 1.1}, "doping_at_that_power_factor_per_cm3": {"300 K": 1e+21, "600 K": 1e+21, "900 K": 1e+21}, "seebeck_coefficient_at_that_power_factor_microvolt_per_K": {"300 K": 1, "600 K": 3, "900 K": 7}, "overlap_of_these_bands_eV": 1.48}, "structure": {"cell": {"a": 7.195, "c": 4.122}, "sites": [["Tm", "4g", 0.178, 0.678, 0], ["Cd", "2b", 0, 0, 0.5], ["Ge", "4h", 0.3779, 0.8779, 0.5]], "relaxed_in": "r²SCAN", "starting_structure": "a calculated one from the Materials Project"}, "ground_state": {"method": "r²SCAN", "program": "our DFT code", "energy_above_hull_meV_per_atom": 0, "magnetic_order_without_4f_moments": "none"}, "notes_on_the_results": {"notes": ["The bands are r²SCAN's, corrected by a fit to HSE06's own levels at 51 k-points. Near the edges the fit misses a point that is left out of it by about 4 meV, on average.", "The bands have an overlap of 1.48 eV, against an overlap of 1.36 eV in r²SCAN. A narrow gap or an overlap can change much with the method, and these results with it. The 4f electrons of Tm are held in the core. That leaves out their moments, which would scatter the carriers, and their levels, which may lie in the gap and trap them.", "Within 0.3 eV of their top, the valence bands have maxima at Z (one valley). Valleys with a barrier of under 15 meV between them count as one.", "These bands leave out spin–orbit coupling, which our DFT code can't give with the PAW files that we made to hold 4f in the core. It would change the coefficient wherever it splits or moves a band's edge. In VASP's r²SCAN, the bands have an overlap of 1.35 eV with it, and an overlap of 1.30 eV without.", "BoltzTraP2 interpolated the bands from 668 k-points that symmetry leaves distinct, and misses further points in and around the overlap by about 8 meV.", "If the real crystal has a gap, even HSE06 may leave it too narrow or closed, since the structure was relaxed without one, which can move the bonds that set it.", "The undoped crystal's own electrons and holes change the coefficient by 10 μV/K or more up to 10²¹ per cm³ at 300 K, up to 10²¹ at 600 K and up to 10²¹ at 900 K, and the second set's often at heavier doping and lower temperature too. Those values hang on the overlap, and on giving electrons and holes the same relaxation time.", "The undoped values hang on the overlap, and the coefficient above all on the assumption that electrons and holes have the same relaxation time. At 600 K the two sets disagree even in its sign, so the bands alone don't settle it.", "The highest power factor is sought among the dopings of 10¹⁷ to 10²¹ per cm³ that give the coefficient the carriers' own sign, and leave the Fermi level within 0.5 eV of the overlap. At 300, 600 and 900 K it is still rising at one of those limits. At 300, 600 and 900 K its coefficient is under 100 μV/K in size, so the carriers' own conduction of heat would leave a poor thermoelectric."]}, "run_times": {"this_property": ["Our DFT code, r²SCAN single point with band energies, 4 runs (10 atoms, 224 k-points): from 24 s (bands at 9 k-points) to 36 s (bands at 28 k-points) on 4 vCPUs (Intel Xeon), summing to 2.0 min.", "Our DFT code, r²SCAN single point with band energies, 5 runs (10 atoms, 224 k-points): from 13 s (bands at 130 k-points) to 23 s (bands at 129 k-points) on 16 vCPUs (Intel Xeon), summing to 84 s.", "Gaussian-process model of a hybrid's correction to the bands, 4 runs: 1 to 2 s each on 4 vCPUs (AMD EPYC), summing to 7 s.", "Our DFT code, HSE06 single point with band energies, 3 runs (10 atoms, 45 k-points, light settings): from 3.3 min (bands at 12 k-points) to 5.5 min (bands at 18 k-points) on 16 vCPUs (Intel Xeon), summing to 13 min.", "BoltzTraP2, band interpolation and Boltzmann transport (10 atoms, 13 bands, 668 irreducible k-points): 14 s on 4 vCPUs (AMD EPYC).", "BoltzTraP2, band interpolation and search for valleys (10 atoms, 13 bands, 668 irreducible k-points): 11 s on 4 vCPUs (AMD EPYC).", "Together these used 3.9 vCPU-hours."]}}